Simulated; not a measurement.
{"material": "amorphous SiO₂/largely crystalline HfO₂ with an oxide layer of 75% Nb and 25% Sc", "family": "dipole layers between amorphous silica and largely crystalline hafnia", "design": {"dopant": "Sc", "codopant": "Nb", "share": 75}, "added_cations_1e14_per_cm2": {"Nb": 5.44, "Sc": 1.81}, "method": "Learned potentials made this structure. NEP89 quenched the two films, and PET-MAD relaxed them, and then, with every mass set to 25 u, melted the middle of the stack at 5000 K, held it at 3200 K for 4.5 ps, cooled it to 1400 K in 9 ps and then to 100 K, and relaxed it. r²SCAN at 500 eV (PAW, Γ point, dipole correction) then relaxed it for up to 12 steps, towards 0.12 eV/Å. Atoms tagged 0 stayed where the potentials put them, and those tagged 2 moved as one body. The undoped stacks' and crystalline oxides' values were calculated beforehand in the DFT code, with the same PAW files. A threshold shift is the vacuum step of a blank, which is the same stack with a layer of HfO₂, less this stack's.", "check_against_measurements": "This method missed its check: for six elements, differences between mean shifts were 0.32 V off, where 0.25 was allowed and predicting no change gives 0.44. That supports a large change's direction, and not its size. The other quantities are unchecked. No measured shift was compared for Nb. Measured with Sc alone, in other stacks: −0.05 V for a whole film of its oxide, with fixed charge taken out (Adachi et al., ECS Transactions 11(4), 157, 2007).", "limits": "There is no silicon channel, gate metal or fixed charge, and the layer was put at the interface by hand. The potentials have no explicit long-range electrostatics. PET-MAD's energies favour large dipoles more than r²SCAN's do, so it probably exaggerates differences between layers. The slab's free faces can set its gap. The melt's height is fixed by an assumed volume for each oxide, which the added thickness mostly repeats.", "note": "This is one small glass. Its step scatters from glass to glass by 0.6 to 1.2 V, depending on the layer, so only the mean of many is a prediction. A state's shares are as the DFT code divides it among the atoms, and another division would give other shares.", "zero_of_the_shifts": "The blank only adds HfO₂ to HfO₂, which should shift nothing, yet its vacuum step lies 0.26 ± 0.05 V from that of the stack with no layer, for an unknown cause. So the zero of these shifts is unsure by about that much, and those from the blank were mostly more negative than the measured ones. This layer's mean shift is negative from the blank and positive from the stack with no layer, so the calculation doesn't show which way it moves a threshold.", "threshold_shift_of_all_cells_V": {"mean": -0.205, "standard_error": 0.066, "cells": 126, "mean_from_the_stack_with_no_layer": 0.056}, "r2SCAN": {"vacuum_step_hafnia_less_silica_eV": -1.55, "slab_gap_eV": 3.248, "highest_filled_state_shares": {"O": 0.96, "Si": 0.0, "Hf": 0.04, "Nb": 0.0, "Sc": 0.0}, "lowest_empty_state_shares": {"O": 0.33, "Si": 0.0, "Hf": 0.07, "Nb": 0.6, "Sc": 0.0}, "threshold_shift_V": 0.26, "largest_force_left_eV_per_angstrom": 0.256, "dopants": {"Nb": {"effective_coordination_number": 4.74, "oxygen_bond_angstrom": 1.923, "share_of_its_oxygens_on_Si": 0.27, "share_of_its_oxygens_on_Hf": 0.58}, "Sc": {"effective_coordination_number": 4.14, "oxygen_bond_angstrom": 2.043, "share_of_its_oxygens_on_Si": 0.56, "share_of_its_oxygens_on_Hf": 0.11}}, "Si_O_Si_bridges": 42, "oxygens_on_one_Si": 12, "O_O_bonds": 0}, "structure_from_the_learned_potentials": {"cell_angstrom": [10.5, 10.5, 30.0], "elements": "O Si O Si O O O Si Si Si Si O O O O O O O Si O O O O O O O O Si Si O O O Si Si Si Si O O O O O Si O Si Si O O Si O O O Si Si Si O O Si O O O O O O O O O O Si Si O O Si O O O Hf Hf O O O O Hf Hf O O Hf O O O Hf Hf O Hf O O O O O O Hf Hf Hf O Hf Hf O O O O O O O O O Hf Hf Hf O O O O Hf Hf O O O Hf O O Hf O Hf Hf O Hf O O O O Hf O O O O O O Nb O O O Nb O O O Sc Nb O O Nb O Sc O Nb O O Nb O O O O", "tags": "00011100100010000111001100100010110000110000111000011111110011111011111012211122112222122111112111222211121111111112222122222211112121212212222211111111111111111111111111", "positions_angstrom": [[5.39, 8.342, 6.009], [2.246, 3.444, 6.093], [2.34, 6.485, 8.077], [2.508, 9.231, 11.529], [8.91, 5.268, 10.721], [6.281, 8.933, 12.897], [1.194, 2.421, 5.375], [0.856, 8.887, 6.591], [8.944, 4.054, 9.656], [4.861, 2.137, 6.707], [2.404, 6.354, 6.448], [0.125, 1.775, 7.7], [9.619, 9.598, 10.583], [1.341, 10.381, 6.154], [5.27, 7.155, 8.325], [6.27, 3.005, 6.719], [5.158, 4.375, 8.568], [2.004, 2.058, 12.428], [2.413, 2.84, 13.777], [5.181, 6.545, 12.254], [3.773, 2.955, 5.8], [7.704, 4.504, 8.603], [8.898, 9.513, 13.197], [3.583, 2.929, 10.532], [3.962, 6.274, 6.079], [1.108, 8.76, 8.189], [2.404, 8.171, 10.295], [6.443, 4.4, 7.572], [5.823, 9.786, 6.623], [7.312, 9.922, 6.034], [7.334, 0.298, 10.349], [1.628, 7.661, 5.853], [4.921, 7.335, 16.147], [7.288, 1.793, 10.92], [0.986, 2.712, 8.68], [5.941, 8.342, 9.18], [6.418, 5.698, 6.58], [5.719, 9.681, 8.251], [3.068, 0.177, 11.014], [5.44, 6.191, 15.17], [4.353, 1.982, 8.259], [0.433, 1.247, 6.197], [5.031, 0.62, 6.149], [8.786, 10.09, 6.586], [9.962, 9.026, 12.062], [5.192, 8.542, 10.558], [1.044, 9.357, 12.275], [1.553, 7.498, 9.09], [9.752, 8.802, 6.324], [9.444, 0.815, 5.735], [1.853, 4.984, 5.758], [2.568, 1.715, 10.975], [10.162, 6.166, 11.185], [5.095, 8.132, 12.119], [6.404, 3.881, 13.932], [0.927, 3.287, 14.392], [7.567, 8.788, 13.877], [6.044, 2.597, 10.309], [0.121, 3.906, 9.328], [8.699, 10.322, 8.202], [7.553, 8.302, 9.458], [7.134, 1.606, 12.536], [10.057, 5.885, 19.224], [0.396, 6.656, 9.831], [1.425, 1.734, 9.857], [2.088, 3.343, 7.692], [0.514, 5.325, 12.301], [8.322, 9.74, 9.642], [4.766, 3.021, 9.429], [8.578, 2.655, 10.412], [5.707, 1.742, 15.794], [5.295, 6.881, 6.723], [4.103, 0.549, 20.518], [7.819, 0.584, 24.621], [7.491, 9.334, 22.807], [3.217, 5.686, 20.647], [8.304, 2.456, 17.308], [9.203, 7.667, 20.747], [10.26, 0.589, 24.57], [4.962, 9.341, 22.611], [6.241, 7.579, 17.104], [0.55, 4.033, 19.196], [1.128, 4.084, 23.096], [2.568, 4.083, 24.622], [5.009, 7.589, 24.569], [8.964, 5.834, 24.196], [7.186, 4.225, 17.255], [7.819, 4.084, 24.625], [2.241, 2.334, 22.808], [8.134, 2.266, 20.786], [5.959, 4.074, 19.044], [8.425, 2.349, 15.242], [3.894, 1.995, 16.672], [4.307, 8.851, 18.707], [2.569, 0.583, 24.622], [4.124, 7.557, 20.727], [4.577, 2.68, 18.495], [1.557, 0.598, 21.034], [7.491, 2.336, 22.809], [3.713, 5.834, 24.197], [3.714, 9.333, 24.196], [6.378, 4.086, 23.097], [4.796, 5.829, 19.128], [8.573, 5.739, 20.664], [8.247, 9.464, 20.567], [2.241, 9.334, 22.808], [9.428, 0.74, 20.546], [7.238, 2.362, 19.022], [9.796, 9.408, 18.992], [6.918, 4.083, 20.958], [1.858, 2.288, 19.061], [4.254, 3.989, 20.662], [4.218, 8.763, 15.803], [3.222, 4.191, 13.455], [3.217, 2.289, 20.545], [1.127, 0.584, 23.097], [8.965, 2.335, 24.198], [10.26, 4.09, 24.566], [10.214, 2.342, 22.612], [7.205, 6.081, 19.254], [7.819, 7.584, 24.622], [1.128, 7.585, 23.094], [8.964, 9.334, 24.197], [2.568, 7.583, 24.62], [10.212, 9.344, 22.61], [10.212, 5.843, 22.611], [3.155, 9.375, 20.714], [2.169, 5.485, 18.917], [6.982, 0.555, 21.089], [0.374, 7.731, 19.292], [2.241, 5.833, 22.808], [0.496, 0.648, 19.309], [6.378, 7.584, 23.096], [9.429, 3.864, 20.478], [6.378, 0.584, 23.096], [1.421, 7.741, 17.448], [7.491, 5.834, 22.81], [10.26, 7.59, 24.567], [2.885, 0.266, 17.051], [3.714, 2.334, 24.198], [4.963, 2.34, 22.614], [5.009, 4.088, 24.569], [5.009, 0.586, 24.568], [4.962, 5.843, 22.612], [1.619, 6.083, 15.124], [9.267, 5.177, 14.947], [2.202, 5.43, 16.894], [3.685, 6.8, 17.054], [9.986, 2.343, 18.358], [7.773, 7.276, 14.338], [6.858, 2.196, 14.347], [1.656, 4.128, 20.996], [1.553, 7.561, 20.923], [7.224, 9.647, 15.251], [4.902, 5.166, 13.536], [7.774, 9.185, 17.056], [6.637, 7.846, 21.025], [8.374, 0.431, 17.265], [5.748, 7.479, 19.411], [8.865, 7.768, 16.824], [7.708, 6.127, 15.9], [3.268, 4.0, 16.534], [2.976, 8.911, 17.367], [1.855, 9.518, 19.122], [3.615, 8.671, 12.573], [0.388, 5.044, 14.185], [3.133, 1.896, 14.828], [7.074, 9.072, 18.919], [9.697, 7.435, 12.045], [0.606, 4.526, 17.167]]}, "structure_after_r2SCAN": {"cell_angstrom": [10.5, 10.5, 30.0], "elements": "O Si O Si O O O Si Si Si Si O O O O O O O Si O O O O O O O O Si Si O O O Si Si Si Si O O O O O Si O Si Si O O Si O O O Si Si Si O O Si O O O O O O O O O O Si Si O O Si O O O Hf Hf O O O O Hf Hf O O Hf O O O Hf Hf O Hf O O O O O O Hf Hf Hf O Hf Hf O O O O O O O O O Hf Hf Hf O O O O Hf Hf O O O Hf O O Hf O Hf Hf O Hf O O O O Hf O O O O O O Nb O O O Nb O O O Sc Nb O O Nb O Sc O Nb O O Nb O O O O", "tags": "00011100100010000111001100100010110000110000111000011111110011111011111012211122112222122111112111222211121111111112222122222211112121212212222211111111111111111111111111", "positions_angstrom": [[5.39, 8.342, 6.009], [2.246, 3.444, 6.093], [2.34, 6.485, 8.077], [2.582, 9.255, 11.488], [8.937, 5.274, 10.75], [6.346, 9.085, 12.9], [1.194, 2.421, 5.375], [0.856, 8.887, 6.591], [8.957, 4.07, 9.66], [4.861, 2.137, 6.707], [2.404, 6.354, 6.448], [0.125, 1.775, 7.7], [9.758, 9.56, 10.408], [1.341, 10.381, 6.154], [5.27, 7.155, 8.325], [6.27, 3.005, 6.719], [5.158, 4.375, 8.568], [2.17, 2.135, 12.5], [2.521, 3.072, 13.762], [5.243, 6.641, 12.458], [3.773, 2.955, 5.8], [7.704, 4.504, 8.603], [9.005, 9.802, 12.928], [3.637, 2.96, 10.54], [3.962, 6.274, 6.079], [1.108, 8.76, 8.189], [2.448, 8.17, 10.276], [6.443, 4.4, 7.572], [5.823, 9.786, 6.623], [7.312, 9.922, 6.034], [7.44, 0.272, 10.437], [1.628, 7.661, 5.853], [5.491, 7.881, 16.02], [7.338, 1.797, 10.934], [0.986, 2.712, 8.68], [5.941, 8.342, 9.18], [6.418, 5.698, 6.58], [5.719, 9.681, 8.251], [3.104, 0.221, 10.997], [5.873, 6.627, 15.143], [4.353, 1.982, 8.259], [0.433, 1.247, 6.197], [5.031, 0.62, 6.149], [8.786, 10.09, 6.586], [10.049, 9.092, 11.923], [5.235, 8.511, 10.585], [1.116, 9.37, 12.223], [1.553, 7.498, 9.09], [9.752, 8.802, 6.324], [9.444, 0.815, 5.735], [1.853, 4.984, 5.758], [2.619, 1.766, 10.999], [10.156, 6.232, 11.181], [5.172, 8.208, 12.171], [6.199, 3.927, 13.919], [1.068, 3.498, 14.454], [7.726, 9.188, 13.748], [6.086, 2.518, 10.241], [0.121, 3.906, 9.328], [8.699, 10.322, 8.202], [7.558, 8.306, 9.453], [7.194, 1.737, 12.552], [10.76, 6.51, 18.993], [0.372, 6.687, 9.808], [1.444, 1.803, 9.911], [2.088, 3.343, 7.692], [0.629, 5.498, 12.267], [8.36, 9.725, 9.63], [4.801, 3.009, 9.423], [8.608, 2.67, 10.408], [5.966, 2.018, 15.949], [5.295, 6.881, 6.723], [4.965, 1.215, 20.27], [8.835, 1.208, 24.398], [8.507, 9.958, 22.585], [3.999, 6.358, 20.405], [8.96, 3.084, 17.075], [10.083, 8.302, 20.588], [11.276, 1.213, 24.347], [5.978, 9.965, 22.389], [6.817, 8.181, 16.965], [1.258, 4.669, 19.059], [2.144, 4.708, 22.874], [3.584, 4.707, 24.4], [6.025, 8.213, 24.347], [9.981, 6.459, 23.974], [7.838, 4.826, 17.057], [8.835, 4.708, 24.402], [3.258, 2.958, 22.586], [8.994, 2.889, 20.46], [6.661, 4.707, 18.901], [8.573, 2.868, 15.067], [4.221, 2.629, 16.675], [4.998, 9.479, 18.508], [3.585, 1.208, 24.4], [5.039, 8.205, 20.567], [5.193, 3.368, 18.37], [2.46, 1.292, 20.769], [8.507, 2.96, 22.587], [4.729, 6.458, 23.975], [4.73, 9.957, 23.974], [7.394, 4.71, 22.875], [5.523, 6.469, 18.905], [9.272, 6.431, 20.416], [9.085, 10.09, 20.321], [3.257, 9.958, 22.585], [10.297, 1.35, 20.402], [7.909, 2.973, 18.786], [10.588, 10.036, 18.811], [7.727, 4.726, 20.713], [2.626, 2.906, 18.683], [5.061, 4.652, 20.509], [4.796, 9.321, 15.643], [3.058, 4.55, 13.386], [4.028, 2.956, 20.221], [2.144, 1.209, 22.874], [9.981, 2.959, 23.975], [11.276, 4.714, 24.344], [11.23, 2.966, 22.39], [7.95, 6.688, 18.924], [8.836, 8.208, 24.399], [2.145, 8.209, 22.872], [9.98, 9.958, 23.974], [3.585, 8.207, 24.398], [11.229, 9.968, 22.388], [11.228, 6.467, 22.388], [4.05, 10.04, 20.469], [2.836, 6.14, 18.734], [7.86, 1.178, 20.841], [1.158, 8.326, 19.177], [3.257, 6.457, 22.585], [1.312, 1.239, 19.104], [7.394, 8.209, 22.874], [10.209, 4.569, 20.402], [7.394, 1.208, 22.873], [2.027, 8.352, 17.238], [8.507, 6.458, 22.588], [11.276, 8.214, 24.345], [3.244, 0.835, 16.962], [4.73, 2.958, 23.976], [5.98, 2.964, 22.391], [6.025, 4.713, 24.347], [6.026, 1.21, 24.346], [5.978, 6.467, 22.39], [2.19, 6.575, 14.916], [9.879, 5.736, 14.996], [2.793, 6.09, 16.688], [4.264, 7.428, 16.978], [10.577, 2.965, 18.324], [8.091, 7.778, 14.383], [6.975, 2.366, 14.365], [2.505, 4.676, 20.745], [2.467, 8.082, 20.724], [7.536, 10.276, 15.001], [4.866, 5.401, 13.856], [8.292, 9.845, 16.787], [7.591, 8.33, 20.782], [9.008, 1.034, 17.004], [6.514, 8.114, 19.206], [9.439, 8.499, 16.616], [8.311, 6.681, 15.941], [3.929, 4.702, 16.221], [3.571, 9.506, 17.185], [2.593, 10.029, 19.029], [3.676, 8.747, 12.574], [0.916, 5.355, 14.13], [3.494, 2.396, 14.814], [7.794, 9.699, 18.721], [9.659, 7.525, 11.994], [1.289, 5.046, 17.008]]}, "run_times": ["melt and quench of 2 cells with the learned potential PET-MAD, 64 runs (170 atoms): 2,147 to 6,907 s each on 4 vCPUs (AMD EPYC, Intel Xeon).", "r²SCAN relaxation, 126 runs (170 atoms): 148 to 974 s each on 16 vCPUs (AMD EPYC, Intel Xeon).", "HSE06 single point, 4 runs (170 atoms): 543 to 800 s each on 16 vCPUs (AMD EPYC, Intel Xeon)."]}